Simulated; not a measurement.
{"formula": "C16H30NiO6", "space_group": "P-1", "property": "electric field gradients and quadrupole couplings", "method": {"name": "r²SCAN+rVV10", "program": "our DFT code", "known_error": "In our tests on 74 crystals, none a known magnet or with a U, 83 quadrupole couplings lay typically 10% from the measured ones, but small ones can be far off, and in four salts with nearly degenerate d orbitals Fe's Mössbauer splittings were mostly 1.6 to 3 times too large."}, "notes": ["The gradients are for atoms at rest. Vzz is the tensor's principal value of largest size. A coupling is the size of eQVzz/h, for the isotope's tabulated quadrupole moment Q (Stone, IAEA, INDC(NDS)-0833, 2021). A site's number counts its element's sites in the structure's order.", "The gradient at Ni is less sure than the known error says. In our repeats of gradients over 0.3 × 10²¹ V/m² that passed our other checks, our DFT code's and VASP's sizes differed by over a quarter at 17 of 48 sites of Ni and 12 of 44 of Ir, against 4% of all others.", "The gradients are those of the magnetic state, whose order, uneven filling of the orbitals or slight distortion can give a site a gradient or an asymmetry that the structure's symmetry forbids. Where it makes a site's atoms differ, the largest is given. An NQR line leaves out the hyperfine field of that order, which would split it.", "Our tests had no ²H. Where water or a CH₃, NH₃ or NH₄ group turns, a measured coupling is an average, and can be far smaller.", "The remaining notes are on the crystal's structure and ground state.", "Without a U, the gap in r²SCAN+rVV10 of a compound with moments on an open d shell can be several times too narrow.", "r²SCAN+rVV10 can choose the wrong magnetic order, or give one to a crystal that really has none."], "caution": "Some of these results are doubtful; see the notes after them.", "values": {"sites": {"Ni": {"Vzz_1e21_V_per_m2": 6.16, "asymmetry": 0.25, "isotope": "61Ni", "quadrupole_coupling_size_MHz": 24.1, "highest_NQR_line_MHz": 12.2}, "H1": {"Vzz_1e21_V_per_m2": 2.83, "asymmetry": 0.03, "isotope": "2H", "quadrupole_coupling_size_MHz": 0.196, "highest_NQR_line_MHz": 0.148}, "H2": {"Vzz_1e21_V_per_m2": 2.83, "asymmetry": 0.03, "isotope": "2H", "quadrupole_coupling_size_MHz": 0.195, "highest_NQR_line_MHz": 0.148}, "H3": {"Vzz_1e21_V_per_m2": 2.85, "asymmetry": 0.02, "isotope": "2H", "quadrupole_coupling_size_MHz": 0.197, "highest_NQR_line_MHz": 0.149}, "H4": {"Vzz_1e21_V_per_m2": 2.79, "asymmetry": 0.02, "isotope": "2H", "quadrupole_coupling_size_MHz": 0.193, "highest_NQR_line_MHz": 0.146}, "H5": {"Vzz_1e21_V_per_m2": 2.81, "asymmetry": 0.02, "isotope": "2H", "quadrupole_coupling_size_MHz": 0.194, "highest_NQR_line_MHz": 0.147}, "H6": {"Vzz_1e21_V_per_m2": 2.86, "asymmetry": 0.03, "isotope": "2H", "quadrupole_coupling_size_MHz": 0.197, "highest_NQR_line_MHz": 0.15}, "H7": {"Vzz_1e21_V_per_m2": 2.84, "asymmetry": 0.02, "isotope": "2H", "quadrupole_coupling_size_MHz": 0.197, "highest_NQR_line_MHz": 0.148}, "H8": {"Vzz_1e21_V_per_m2": 2.69, "asymmetry": 0.07, "isotope": "2H", "quadrupole_coupling_size_MHz": 0.186, "highest_NQR_line_MHz": 0.143}, "H9": {"Vzz_1e21_V_per_m2": 2.72, "asymmetry": 0.02, "isotope": "2H", "quadrupole_coupling_size_MHz": 0.188, "highest_NQR_line_MHz": 0.142}, "H10": {"Vzz_1e21_V_per_m2": 2.76, "asymmetry": 0.02, "isotope": "2H", "quadrupole_coupling_size_MHz": 0.191, "highest_NQR_line_MHz": 0.144}, "H11": {"Vzz_1e21_V_per_m2": 2.77, "asymmetry": 0.04, "isotope": "2H", "quadrupole_coupling_size_MHz": 0.192, "highest_NQR_line_MHz": 0.146}, "H12": {"Vzz_1e21_V_per_m2": 3.01, "asymmetry": 0.17, "isotope": "2H", "quadrupole_coupling_size_MHz": 0.208, "highest_NQR_line_MHz": 0.165}, "H13": {"Vzz_1e21_V_per_m2": 2.85, "asymmetry": 0.02, "isotope": "2H", "quadrupole_coupling_size_MHz": 0.197, "highest_NQR_line_MHz": 0.149}, "H14": {"Vzz_1e21_V_per_m2": 2.71, "asymmetry": 0.08, "isotope": "2H", "quadrupole_coupling_size_MHz": 0.187, "highest_NQR_line_MHz": 0.144}, "H15": {"Vzz_1e21_V_per_m2": 2.79, "asymmetry": 0.02, "isotope": "2H", "quadrupole_coupling_size_MHz": 0.193, "highest_NQR_line_MHz": 0.145}, "C1": {"Vzz_1e21_V_per_m2": 3.96, "asymmetry": 0.54}, "C2": {"Vzz_1e21_V_per_m2": -0.38, "asymmetry": 0.91}, "C3": {"Vzz_1e21_V_per_m2": 0.54, "asymmetry": 0.58}, "C4": {"Vzz_1e21_V_per_m2": -0.58, "asymmetry": 0.83}, "C5": {"Vzz_1e21_V_per_m2": -0.56, "asymmetry": 0.82}, "C6": {"Vzz_1e21_V_per_m2": 3.98, "asymmetry": 0.15}, "C7": {"Vzz_1e21_V_per_m2": 3.72, "asymmetry": 0.71}, "C8": {"Vzz_1e21_V_per_m2": -0.71, "asymmetry": 0.54}, "O1": {"Vzz_1e21_V_per_m2": -13.1, "asymmetry": 0.56, "Vzz_axis": "at 86° to its shortest bond (to C)", "isotope": "17O", "quadrupole_coupling_size_MHz": 8.1, "highest_NQR_line_MHz": 2.3}, "O2": {"Vzz_1e21_V_per_m2": -16.2, "asymmetry": 0.83, "Vzz_axis": "at 86° to the line to its nearest atom, an H", "isotope": "17O", "quadrupole_coupling_size_MHz": 10.0, "highest_NQR_line_MHz": 2.72}, "O3": {"Vzz_1e21_V_per_m2": -11.6, "asymmetry": 0.88, "Vzz_axis": "at 89° to its shortest bond (to C)", "isotope": "17O", "quadrupole_coupling_size_MHz": 7.18, "highest_NQR_line_MHz": 1.94}}}, "structure": {"cell": {"a": 5.14, "b": 9.094, "c": 9.364, "alpha": 94.22, "beta": 99.6, "gamma": 98.37}, "sites": [["Ni", "1a", 0, 0, 0], ["H", "2i", 0.0124, 0.461, 0.3721], ["H", "2i", 0.0415, 0.1073, 0.582], ["H", "2i", 0.0891, 0.3027, 0.6295], ["H", "2i", 0.0678, 0.4625, 0.8652], ["H", "2i", 0.1235, 0.8189, 0.2842], ["H", "2i", 0.3033, 0.4023, 0.4567], ["H", "2i", 0.3047, 0.5727, 1.0076], ["H", "2i", 0.317, 0.2694, 0.8796], ["H", "2i", 0.3202, 0.5311, 0.3257], ["H", "2i", 0.3425, 0.5812, 0.8243], ["H", "2i", 0.3156, 0.8718, 0.6391], ["H", "2i", 0.4147, -0.0031, 0.8572], ["H", "2i", 0.3516, 0.6862, 0.5837], ["H", "2i", 0.4819, 0.1902, 0.7494], ["H", "2i", 0.4536, 0.1629, 0.4755], ["C", "2i", 0.0409, 0.6992, 0.8886], ["C", "2i", 0.0616, 0.194, 0.6721], ["C", "2i", 0.1591, 0.3009, 0.2359], ["C", "2i", 0.2016, 0.4297, 0.353], ["C", "2i", 0.196, 0.5704, 0.8971], ["C", "2i", 0.2935, 0.1812, 0.7904], ["C", "2i", 0.3246, 0.1906, 0.2509], ["C", "2i", 0.4582, 0.7994, 0.6169], ["O", "2i", 0.105, 0.7983, 0.9961], ["O", "2i", 0.2466, 0.0392, 0.8455], ["O", "2i", 0.3078, 0.0764, 0.1596]], "relaxed_in": "r²SCAN+rVV10", "starting_structure": "a measured one from the Crystallography Open Database"}, "ground_state": {"method": "r²SCAN+rVV10", "program": "our DFT code", "energy_above_hull_meV_per_atom": 115, "magnetic_order": "ferromagnetic", "kind_of_order_is_decided_in_this_method": false}, "notes_on_the_results": {"notes": ["By Löwdin's projections, O1's p orbital along the axis of Vzz holds 1.83 electrons, and the two across it 1.51 each on average; O2's p orbital along the axis of Vzz holds 1.91 electrons, and the two across it 1.51 each on average; O3's p orbital along the axis of Vzz holds 1.81 electrons, and the two across it 1.52 each on average. These counts move charge from anions to cations, so they compare only between sites with like neighbours, and to about 0.03 electron. In our tests such counts followed large changes of a gradient, but not always those of about 10%.", "Where the asymmetry is near 1, Vzz's sign and axis say little.", "The remaining notes are on the crystal's structure and ground state.", "Its volume ends 6% smaller than in the measured structure from which it began. The calculation leaves out thermal and zero-point expansion.", "The magnetic order is undecided, since the lowest states are too close to rank with confidence."]}, "run_times": {"this_property": ["Our DFT code, r²SCAN+rVV10 single point with electric field gradients (53 atoms, 96 k-points, spin-polarised): 72 s on 16 vCPUs (AMD EPYC).", "Our DFT code, r²SCAN+rVV10 single point (53 atoms, 96 k-points, spin-polarised): 57 s on 16 vCPUs (AMD EPYC).", "Together these used 34 vCPU-minutes."]}}